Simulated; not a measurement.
{"series": "the step X–H + H in a bond of the channel → bare X + H₂, in a cell of charge −1 (X is the site's own atom), at the dangling bonds in a stack of Si₃N₄ on Si(001)", "what_changes": "the site", "about": "These values are gathered from the members' own records, and the series may have further members that aren't given here. A pair of members is compared in the methods that have both. The methods disagree on it if two put it in opposite orders, each by more than any stated margin, and it's otherwise too close to tell if one is within that margin. Signs are counted likewise. A percentage is null where the mean size is within the margin. Agreement between methods doesn't show that they're right.", "quantities": [{"quantity": "the barrier from the start, in eV", "methods_and_checks": ["Plane-wave PAW DFT, with waves that fade out about a cutoff of 510 eV and end at 561, the one k-point (¼, ¼, ¼) and 0.01 eV of Gaussian smearing. A learned potential proposed each route, and r²SCAN and HSE06 each relaxed its ends and its elastic band, unless a member's note says otherwise. The other hybrids are single points on HSE06's path, and the other functionals on r²SCAN's. Each member has its own lowest route, so the partner atoms can differ, as well as what the series changes. A route has a start and an end. Each is this route's own local minimum, with the reactants or the products side by side, and their lowest form can lie well under it. A site alone was relaxed once from the clean stack's structure, with no search for lower forms. Against 10 measured activation energies of H₂'s reaction with dangling bonds and of the H's loss, with zero-point terms, HSE06 was 0.35 eV off on average (16% of their size). That missed our marks, but beat predicting no change between like cases. The others' mean misses were: HISS 0.36 eV (17%), r²SCAN 0.39 eV (18%). At the Si and Ge of a channel, its barriers counted from H₂ in the gas were on average 0.33 eV too low (21%), and its energies to free an H atom 0.48 eV too high (18%). Some of the measured barriers count from H₂ dissolved in the oxide, which could move that first error by 0.1 eV (6%) either way. Those are all in Si, SiGe, SiC or SiO₂, and no other material's, passivant's or step's energy was checked. For Si₃N₄ on Si(001), the HSE06 barrier for holes from Si into amorphous Si₃N₄, as a mean over its interfaces, is 0.43 eV (23%) under the median of 5 laboratories' measurements. For Si₃N₄ on Si(001), the HSE06 barrier for electrons from the valence edge of Si into amorphous Si₃N₄, as a mean over its interfaces, is 0.20 eV (6%) under one laboratory's measurement. At the nitride's K centre (a dangling bond on Si with three N behind it), HSE06 had the neutral's spin on that Si, as measured, at 6 of 6 sites, and the measured negative U at 2 of 6 sites (with no value at 1). The mean of its two levels was 1.22 eV too low (27% of the gap). This is no independent check. "], "members": [{"member": "a dangling bond on N, backed by two Si, at H126, 0.0 Å into the Si from interface 2, Si(001) under Si₃N₄", "note": "In HSE06 and r²SCAN H255 starts on Si188 alone, and not midway in a bond. In HSE06 and r²SCAN the end lies under 0.03 eV below the top, and so is hardly a minimum.", "HSE06": 1.29, "HISS": 1.35, "r²SCAN": 1.19}, {"member": "a dangling bond on N, backed by two Si, at H134, 1.6 Å into the amorphous Si₃N₄ from interface 1, Si(001) under Si₃N₄", "note": "In HSE06 and r²SCAN H255 starts on Si191 alone, and not midway in a bond.", "HSE06": 2.33, "HISS": 2.5, "r²SCAN": 2.28}], "agreement": {"margin": 0.05, "all methods": {"on_each_member's_sign": {"agree": 2, "disagree": 0}, "on_each_pair's_order": {"agree": 1, "disagree": 0}}, "HISS against HSE06": {"on_each_member's_sign": {"agree": 2, "disagree": 0}, "on_each_pair's_order": {"agree": 1, "disagree": 0}, "mean_difference": 0.115, "mean_absolute_difference_as_percent_of_the_mean_size": 6.4, "mean_absolute_difference_in_changes_between_members_as_percent_of_their_mean_size": 10.6}, "r²SCAN against HSE06": {"on_each_member's_sign": {"agree": 2, "disagree": 0}, "on_each_pair's_order": {"agree": 1, "disagree": 0}, "mean_difference": -0.075, "mean_absolute_difference_as_percent_of_the_mean_size": 4.1, "mean_absolute_difference_in_changes_between_members_as_percent_of_their_mean_size": 4.8}}}, {"quantity": "the reverse barrier, in eV", "methods_and_checks": ["Plane-wave PAW DFT, with waves that fade out about a cutoff of 510 eV and end at 561, the one k-point (¼, ¼, ¼) and 0.01 eV of Gaussian smearing. A learned potential proposed each route, and r²SCAN and HSE06 each relaxed its ends and its elastic band, unless a member's note says otherwise. The other hybrids are single points on HSE06's path, and the other functionals on r²SCAN's. Each member has its own lowest route, so the partner atoms can differ, as well as what the series changes. A route has a start and an end. Each is this route's own local minimum, with the reactants or the products side by side, and their lowest form can lie well under it. A site alone was relaxed once from the clean stack's structure, with no search for lower forms. Against 10 measured activation energies of H₂'s reaction with dangling bonds and of the H's loss, with zero-point terms, HSE06 was 0.35 eV off on average (16% of their size). That missed our marks, but beat predicting no change between like cases. The others' mean misses were: HISS 0.36 eV (17%), r²SCAN 0.39 eV (18%). At the Si and Ge of a channel, its barriers counted from H₂ in the gas were on average 0.33 eV too low (21%), and its energies to free an H atom 0.48 eV too high (18%). Some of the measured barriers count from H₂ dissolved in the oxide, which could move that first error by 0.1 eV (6%) either way. Those are all in Si, SiGe, SiC or SiO₂, and no other material's, passivant's or step's energy was checked. For Si₃N₄ on Si(001), the HSE06 barrier for holes from Si into amorphous Si₃N₄, as a mean over its interfaces, is 0.43 eV (23%) under the median of 5 laboratories' measurements. For Si₃N₄ on Si(001), the HSE06 barrier for electrons from the valence edge of Si into amorphous Si₃N₄, as a mean over its interfaces, is 0.20 eV (6%) under one laboratory's measurement. At the nitride's K centre (a dangling bond on Si with three N behind it), HSE06 had the neutral's spin on that Si, as measured, at 6 of 6 sites, and the measured negative U at 2 of 6 sites (with no value at 1). The mean of its two levels was 1.22 eV too low (27% of the gap). This is no independent check. "], "members": [{"member": "a dangling bond on N, backed by two Si, at H126, 0.0 Å into the Si from interface 2, Si(001) under Si₃N₄", "note": "In HSE06 and r²SCAN H255 starts on Si188 alone, and not midway in a bond. In HSE06 and r²SCAN the end lies under 0.03 eV below the top, and so is hardly a minimum.", "HSE06": 0.02, "HISS": 0.07, "r²SCAN": 0.0}, {"member": "a dangling bond on N, backed by two Si, at H134, 1.6 Å into the amorphous Si₃N₄ from interface 1, Si(001) under Si₃N₄", "note": "In HSE06 and r²SCAN H255 starts on Si191 alone, and not midway in a bond.", "HSE06": 0.57, "HISS": 0.66, "r²SCAN": 0.54}], "agreement": {"margin": 0.05, "all methods": {"on_each_member's_sign": {"agree": 1, "disagree": 0, "too_close_to_tell": 1}, "on_each_pair's_order": {"agree": 1, "disagree": 0}}, "HISS against HSE06": {"on_each_member's_sign": {"agree": 1, "disagree": 0, "too_close_to_tell": 1}, "on_each_pair's_order": {"agree": 1, "disagree": 0}, "mean_difference": 0.07, "mean_absolute_difference_as_percent_of_the_mean_size": 23.7, "mean_absolute_difference_in_changes_between_members_as_percent_of_their_mean_size": 7.3}, "r²SCAN against HSE06": {"on_each_member's_sign": {"agree": 1, "disagree": 0, "too_close_to_tell": 1}, "on_each_pair's_order": {"agree": 1, "disagree": 0}, "mean_difference": -0.025, "mean_absolute_difference_as_percent_of_the_mean_size": 8.5, "mean_absolute_difference_in_changes_between_members_as_percent_of_their_mean_size": 1.8}}}, {"quantity": "the reaction energy, in eV", "methods_and_checks": ["Plane-wave PAW DFT, with waves that fade out about a cutoff of 510 eV and end at 561, the one k-point (¼, ¼, ¼) and 0.01 eV of Gaussian smearing. A learned potential proposed each route, and r²SCAN and HSE06 each relaxed its ends and its elastic band, unless a member's note says otherwise. The other hybrids are single points on HSE06's path, and the other functionals on r²SCAN's. Each member has its own lowest route, so the partner atoms can differ, as well as what the series changes. A route has a start and an end. Each is this route's own local minimum, with the reactants or the products side by side, and their lowest form can lie well under it. A site alone was relaxed once from the clean stack's structure, with no search for lower forms. Against 10 measured activation energies of H₂'s reaction with dangling bonds and of the H's loss, with zero-point terms, HSE06 was 0.35 eV off on average (16% of their size). That missed our marks, but beat predicting no change between like cases. The others' mean misses were: HISS 0.36 eV (17%), r²SCAN 0.39 eV (18%). At the Si and Ge of a channel, its barriers counted from H₂ in the gas were on average 0.33 eV too low (21%), and its energies to free an H atom 0.48 eV too high (18%). Some of the measured barriers count from H₂ dissolved in the oxide, which could move that first error by 0.1 eV (6%) either way. Those are all in Si, SiGe, SiC or SiO₂, and no other material's, passivant's or step's energy was checked. For Si₃N₄ on Si(001), the HSE06 barrier for holes from Si into amorphous Si₃N₄, as a mean over its interfaces, is 0.43 eV (23%) under the median of 5 laboratories' measurements. For Si₃N₄ on Si(001), the HSE06 barrier for electrons from the valence edge of Si into amorphous Si₃N₄, as a mean over its interfaces, is 0.20 eV (6%) under one laboratory's measurement. At the nitride's K centre (a dangling bond on Si with three N behind it), HSE06 had the neutral's spin on that Si, as measured, at 6 of 6 sites, and the measured negative U at 2 of 6 sites (with no value at 1). The mean of its two levels was 1.22 eV too low (27% of the gap). This is no independent check. "], "members": [{"member": "a dangling bond on N, backed by two Si, at H126, 0.0 Å into the Si from interface 2, Si(001) under Si₃N₄", "note": "In HSE06 and r²SCAN H255 starts on Si188 alone, and not midway in a bond. In HSE06 and r²SCAN the end lies under 0.03 eV below the top, and so is hardly a minimum.", "HSE06": 1.27, "HISS": 1.28, "r²SCAN": 1.19}, {"member": "a dangling bond on N, backed by two Si, at H134, 1.6 Å into the amorphous Si₃N₄ from interface 1, Si(001) under Si₃N₄", "note": "In HSE06 and r²SCAN H255 starts on Si191 alone, and not midway in a bond.", "HSE06": 1.76, "HISS": 1.84, "r²SCAN": 1.74}], "agreement": {"margin": 0.05, "all methods": {"on_each_member's_sign": {"agree": 2, "disagree": 0}, "on_each_pair's_order": {"agree": 1, "disagree": 0}}, "HISS against HSE06": {"on_each_member's_sign": {"agree": 2, "disagree": 0}, "on_each_pair's_order": {"agree": 1, "disagree": 0}, "mean_difference": 0.045, "mean_absolute_difference_as_percent_of_the_mean_size": 3.0, "mean_absolute_difference_in_changes_between_members_as_percent_of_their_mean_size": 14.3}, "r²SCAN against HSE06": {"on_each_member's_sign": {"agree": 2, "disagree": 0}, "on_each_pair's_order": {"agree": 1, "disagree": 0}, "mean_difference": -0.05, "mean_absolute_difference_as_percent_of_the_mean_size": 3.3, "mean_absolute_difference_in_changes_between_members_as_percent_of_their_mean_size": 12.2}}}]}